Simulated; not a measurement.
{"formula": "AgNiSnS4", "space_group": "Imma", "property": "magnetic moments under pressure", "method": {"name": "r²SCAN, from cells of slightly less and more volume with the shape and atoms relaxed, at 0 K", "program": "dft", "known_error": "In our tests of r²SCAN on three strongly magnetic metals, the net moment's fall with pressure was within 12% of the measured one in two of them, but three times too small in YFe₂, and in 29 crystals whose d ln m/d ln V was 1 or more, another meta-GGA found no magnetic order in half, and typically differed by a factor of two in the rest."}, "notes": ["The values leave out spin–orbit coupling.", "The remaining notes are on the crystal's structure and ground state.", "Without a U, r²SCAN can turn an insulating sulfide or selenide with moments into a metal, as r²SCAN did GaV₄S₈ in our tests, though most such metals had no gap in HSE06 either.", "r²SCAN can give a metal moments that are too large, or that the real one lacks, and can choose the wrong order."], "values": {"log_moment_slope_with_log_volume": 0.74, "hydrostatic_bulk_modulus_GPa": 79.0}, "structure": {"cell": {"a": 7.213, "b": 7.527, "c": 10.208}, "sites": [["Ag", "4e", 0, 0.25, 0.6467], ["Ni", "4c", 0.25, 0.25, 0.25], ["Sn", "4a", 0, 0, 0], ["S", "8h", 0, 0.04, 0.246], ["S", "8i", 0.2435, 0.25, 0.0207]], "relaxed_in": "r²SCAN", "starting_structure": "a calculated one from the Alexandria database"}, "ground_state": {"method": "r²SCAN", "program": "dft", "energy_above_hull_meV_per_atom": 47, "magnetic_order": "ferromagnetic"}, "notes_on_the_results": {"notes": ["With 2% less and more volume (steps of 0.02 in ln V), and the shape and atoms relaxed, in the same magnetic order, the pressure changes by +1.65 and −1.50 GPa, which is a bulk modulus of 79.0 GPa. Each 1% of volume changes a by 0.44%, b by 0.25% and c by 0.31%.", "The integral of the spin density's size, which is 0.18 μB per atom, changes by −1.45% when squeezed and by +1.51% when stretched, so d ln m/d ln V is 0.74. The net moment doesn't change."]}, "run_times": {"this_property": ["r²SCAN relaxation in a fixed cell, 6 runs (14 atoms, 7×7×7 k-mesh, spin-polarised): from 44 s (2 steps) to 2.0 min (4 steps) on 16 vCPUs (Intel Xeon), summing to 8.2 min."]}}